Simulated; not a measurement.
{"series": "Single impacts of O at 25 eV on a free monolayer of h-BN, along the normal", "what_changes": "the aim", "about": "These values are gathered from the members' own records, and the series may have further members that aren't given here. A pair of members is compared in the methods that have both. The methods disagree on it if two put it in opposite orders, each by more than any stated margin, and it's otherwise too close to tell if one is within that margin. Signs are counted likewise. A percentage is null where the mean size is within the margin. Agreement between methods doesn't show that they're right.", "quantities": [{"quantity": "the share of its energy that the projectile takes away, in %", "methods_and_checks": ["Each value is from one trajectory of a neutral atom into a slab at rest, by Born–Oppenheimer dynamics in VASP in the functional that is named. It hasn't been checked against measurements. The periodic cells are small, which can change what leaves and the damage. Such cells were tested against much larger ones with Ar, on a learned potential. Where either cell lost an atom off its top, both lost as many in about 70%. The counts of broken bonds differed by 28% of their mean. Bonds are judged by distance."], "members": [{"member": "a point 0.1 Å from the highest B atom", "note": "In r²SCAN: The O stays, and once relaxed lies 1.7 Å above the host's top, bonded to 1 B and 1 N (1.46 to 1.50 Å). Nothing leaves within 406 fs. Once relaxed, atoms of the slab that have moved by over 1 Å: 2 B (the deepest began level with the host's top), of which 2 took a like atom's place. The furthest move is 2.61 Å. Bonds between its remaining atoms that are broken: 4 B–N. New ones: 4 B–N (1.42 to 1.47 Å).", "r²SCAN": 0.0}, {"member": "point 1 of an evenly scattered sequence", "note": "In r²SCAN: The O stays, and once relaxed lies 0.2 Å beneath the host's top, bonded to 3 B (1.43 to 1.74 Å). Nothing leaves within 307 fs. Once relaxed, atoms of the slab that have moved by over 1 Å: 1 N (it began level with the host's top). The furthest move is 2.42 Å. Bonds between its remaining atoms that are broken: 2 B–N. New ones: none. Its own record lists a doubt.", "r²SCAN": 0.0}]}, {"quantity": "the projectile's greatest depth beneath the host's highest atom, in Å", "methods_and_checks": ["Each value is from one trajectory of a neutral atom into a slab at rest, by Born–Oppenheimer dynamics in VASP in the functional that is named. It hasn't been checked against measurements."], "members": [{"member": "a point 0.1 Å from the highest B atom", "r²SCAN": -0.3}, {"member": "point 1 of an evenly scattered sequence", "note": "Its own record lists a doubt.", "r²SCAN": 1.64}]}, {"quantity": "the greatest kinetic energy of any of the slab's atoms, in eV", "methods_and_checks": ["Each value is from one trajectory of a neutral atom into a slab at rest, by Born–Oppenheimer dynamics in VASP in the functional that is named. It hasn't been checked against measurements."], "members": [{"member": "a point 0.1 Å from the highest B atom", "r²SCAN": 15.92}, {"member": "point 1 of an evenly scattered sequence", "note": "Its own record lists a doubt.", "r²SCAN": 11.34}]}, {"quantity": "the potential energy at the step with the greatest force on the projectile, in eV", "methods_and_checks": ["Single points in VASP on structures from one r²SCAN trajectory for each member, counted from the slab at rest and the projectile far away. All the methods share those structures, and what an impact leaves is partly chance, so their agreement doesn't make a jump between members a trend. No such energy has been checked against a measurement."], "members": [{"member": "a point 0.1 Å from the highest B atom", "r²SCAN": 14.19, "r²SCAN+rVV10": 14.11, "PBEsol": 13.26, "RPBE": 14.54}, {"member": "point 1 of an evenly scattered sequence", "note": "Its own record lists a doubt.", "r²SCAN": 10.31, "r²SCAN+rVV10": 10.24, "PBEsol": 9.41, "RPBE": 10.89}], "agreement": {"margin": 0.2, "all methods": {"on_each_member's_sign": {"agree": 2, "disagree": 0}, "on_each_pair's_order": {"agree": 1, "disagree": 0}}, "r²SCAN+rVV10 against r²SCAN": {"on_each_member's_sign": {"agree": 2, "disagree": 0}, "on_each_pair's_order": {"agree": 1, "disagree": 0}, "mean_difference": -0.075, "mean_absolute_difference_as_percent_of_the_mean_size": 0.6, "mean_absolute_difference_in_changes_between_members_as_percent_of_their_mean_size": 0.3}, "PBEsol against r²SCAN": {"on_each_member's_sign": {"agree": 2, "disagree": 0}, "on_each_pair's_order": {"agree": 1, "disagree": 0}, "mean_difference": -0.915, "mean_absolute_difference_as_percent_of_the_mean_size": 7.5, "mean_absolute_difference_in_changes_between_members_as_percent_of_their_mean_size": 0.8}, "RPBE against r²SCAN": {"on_each_member's_sign": {"agree": 2, "disagree": 0}, "on_each_pair's_order": {"agree": 1, "disagree": 0}, "mean_difference": 0.465, "mean_absolute_difference_as_percent_of_the_mean_size": 3.8, "mean_absolute_difference_in_changes_between_members_as_percent_of_their_mean_size": 5.9}}}, {"quantity": "the lasting energy of the relaxed slab and of all that left it, in eV", "methods_and_checks": ["Single points in VASP on structures from one r²SCAN trajectory for each member, counted from the slab at rest and the projectile far away. All the methods share those structures, and what an impact leaves is partly chance, so their agreement doesn't make a jump between members a trend. No such energy has been checked against a measurement. The periodic cells are small, which can change what leaves and the damage. Such cells were tested against much larger ones with Ar, on a learned potential. Where either cell lost an atom off its top, both lost as many in about 70%. The counts of broken bonds differed by 28% of their mean. Bonds are judged by distance."], "members": [{"member": "a point 0.1 Å from the highest B atom", "note": "One k-point couples the damage to its periodic images, so each method's value includes +0.00 eV, by which a shifted 2×2 mesh changes r²SCAN's on the same structures.", "r²SCAN": -1.43, "r²SCAN+rVV10": -1.5, "PBEsol": -2.26, "RPBE": -1.39}, {"member": "point 1 of an evenly scattered sequence", "note": "One k-point couples the damage to its periodic images, so each method's value includes +0.00 eV, by which a shifted 2×2 mesh changes r²SCAN's on the same structures. Its own record lists a doubt.", "r²SCAN": -0.25, "r²SCAN+rVV10": -0.32, "PBEsol": -0.49, "RPBE": -0.13}], "agreement": {"margin": 0.3, "all methods": {"on_each_member's_sign": {"agree": 1, "disagree": 0, "too_close_to_tell": 1}, "on_each_pair's_order": {"agree": 1, "disagree": 0}}, "r²SCAN+rVV10 against r²SCAN": {"on_each_member's_sign": {"agree": 1, "disagree": 0, "too_close_to_tell": 1}, "on_each_pair's_order": {"agree": 1, "disagree": 0}, "mean_difference": -0.07, "mean_absolute_difference_as_percent_of_the_mean_size": 8.3, "mean_absolute_difference_in_changes_between_members_as_percent_of_their_mean_size": 0.0}, "PBEsol against r²SCAN": {"on_each_member's_sign": {"agree": 1, "disagree": 0, "too_close_to_tell": 1}, "on_each_pair's_order": {"agree": 1, "disagree": 0}, "mean_difference": -0.535, "mean_absolute_difference_as_percent_of_the_mean_size": 63.7, "mean_absolute_difference_in_changes_between_members_as_percent_of_their_mean_size": 50.0}, "RPBE against r²SCAN": {"on_each_member's_sign": {"agree": 1, "disagree": 0, "too_close_to_tell": 1}, "on_each_pair's_order": {"agree": 1, "disagree": 0}, "mean_difference": 0.08, "mean_absolute_difference_as_percent_of_the_mean_size": 9.5, "mean_absolute_difference_in_changes_between_members_as_percent_of_their_mean_size": 6.8}}}]}